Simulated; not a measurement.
{"formula": "LaVN3", "space_group": "P1", "property": "electronic permittivity and Born charges", "method": {"name": "HSE06 perturbation theory, with the ions held, on the structure from r²SCAN", "program": "dft", "known_error": "In our tests of HSE06 on 19 crystals without moments, the electronic permittivity was typically 2% from the measured one, and at worst 35% too low."}, "notes": ["The indices and the reflectance, at normal incidence, hold well below the gap and above the vibrations, and the polarisability is by Clausius and Mossotti's relation. A single permittivity is a mean over directions, and the single index and the reflectance follow from the mean electronic permittivity. The principal indices are listed lowest first, and the birefringence is their spread.", "Tensors have x along a and y in the plane of a and b, and a Born tensor is that of the atom at its site's listed position, with a row for each direction of the field. An element's sites are numbered in the structure's order.", "The structure's stability wasn't tested in HSE06."], "caution": "Some of these results are doubtful; see the notes after them.", "values": {"electronic_permittivity": 9.12, "refractive_index": 3.02, "principal_refractive_indices": [2.848, 3.04, 3.164], "birefringence": 0.316, "reflectance_below_the_gap": 0.253, "electronic_polarisability_Å3_per_formula_unit": 11.2, "electronic_permittivity_tensor": [[9.66, -0.01, 0.53], [-0.01, 8.83, 0.64], [0.53, 0.64, 8.87]], "born_charges_e": [{"site": "La1", "mean": 4.32, "tensor": [[4.14, 0, -0.32], [0.46, 4.48, -0.33], [-0.14, -0.65, 4.34]]}, {"site": "La2", "mean": 4.37, "tensor": [[4.06, 0.26, 0.78], [-0.04, 4.82, -0.73], [0.33, -0.08, 4.23]]}, {"site": "V1", "mean": 5.07, "tensor": [[6.03, -0.56, 0.96], [-0.9, 4.61, 0.33], [0.82, 0.43, 4.56]]}, {"site": "V2", "mean": 4.07, "tensor": [[4.12, -0.08, 0.39], [0.21, 4.2, 0.43], [-0.2, 0.16, 3.88]]}, {"site": "N1", "mean": -3.82, "tensor": [[-6.04, 0.78, -0.69], [0.83, -2.79, 0.15], [-0.76, -0.13, -2.62]]}, {"site": "N2", "mean": -2.15, "tensor": [[-3.96, -0.12, -0.28], [-0.59, -1.32, 0.31], [-0.15, 0.6, -1.16]]}, {"site": "N3", "mean": -2.19, "tensor": [[-1.74, -0.34, 0.05], [0.22, -1.65, -0.87], [0.48, -0.66, -3.17]]}, {"site": "N4", "mean": -3.05, "tensor": [[-1.97, 0.14, -0.63], [-0.25, -3.89, 1.14], [-0.31, 1.08, -3.29]]}, {"site": "N5", "mean": -3.44, "tensor": [[-2.24, -0.06, -0.05], [0.07, -4.23, -1.73], [-0.03, -1.77, -3.87]]}, {"site": "N6", "mean": -3.19, "tensor": [[-2.41, -0.03, -0.2], [-0.02, -4.24, 1.3], [-0.04, 1.02, -2.92]]}]}, "structure": {"cell": {"a": 3.616, "b": 5.977, "c": 6.25, "alpha": 106.29, "beta": 96, "gamma": 91}, "sites": [["La", "1a", 0, 0, 0], ["La", "1a", 0.0647, 0.5448, 0.4575], ["V", "1a", 0.5254, 0.5002, 0.9764], ["V", "1a", 0.5897, 0.0312, 0.479], ["N", "1a", -0.0029, 0.4365, 0.036], ["N", "1a", 0.1209, 0.048, 0.6126], ["N", "1a", 0.4158, 0.1611, 0.7761], ["N", "1a", 0.5198, 0.6774, 0.8028], ["N", "1a", 0.5505, 0.7415, 0.2881], ["N", "1a", 0.5533, 0.2165, 0.3125]], "relaxed_in": "r²SCAN", "starting_structure": "a calculated one from the Materials Project"}, "ground_state": {"method": "r²SCAN", "program": "dft", "energy_above_hull_meV_per_atom": 52, "magnetic_order": "none"}, "notes_on_the_results": {"notes": ["Where the gap without exact exchange is narrow or closed, as it is here, HSE06's electronic permittivity can be far off.", "The remaining notes are on the crystal's structure and ground state.", "At its size, the gap in r²SCAN is typically 20 to 40% too narrow, by our tests, and can be under half the real one."]}, "run_times": {"this_property": ["HSE06 single point (10 atoms, 60 k-points): 17 s on 16 vCPUs (AMD EPYC).", "HSE06 DFPT permittivity and Born charges with their ground state (10 atoms, 60 k-points, further k-points of its own for the field's response): 2.9 min on 16 vCPUs (Intel Xeon).", "Together these used 50 vCPU-minutes."]}}